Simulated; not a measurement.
{"formula": "TlBa2PuO6", "space_group": "C2/m", "property": "refractive index and optical absorption", "method": {"name": "r²SCAN by independent particles, moved to HSE06's gap, without excitons, local fields, phonons or spin–orbit coupling", "program": "dft", "known_error": "We have no test on magnets, and in our tests on 54 other crystals with direct gaps over 1.2 eV, it missed the refractive index measured below the gap by 3% on average."}, "notes": ["In a magnet one shift for all transitions is crude, and those within an ion's own shell, which colour many such crystals, are missing. With Tl and Pu, spin–orbit coupling could lower the edge by anything from almost nothing to about 1.2 eV, and no value from this spectrum is corrected for that. If p, d or f levels of Tl and Pu form a band edge, spin–orbit coupling mixes them, which can brighten a weak or forbidden transition, though not one that parity forbids, and can shrink the spread between polarisations. r²SCAN misplaces the f levels of Pu, so the transitions from or to them are unreliable.", "Spin–orbit coupling, which is left out, splits a partly filled f shell, and may change the gap and this spectrum markedly.", "The onsets share the error of HSE06's gap. We have no test on such magnets, and in our tests on four magnetic dioxides of actinides HSE06 missed the measured gap by 0.3 eV on average.", "The remaining notes are on the crystal's structure and ground state.", "A partly filled 5f shell has several states in r²SCAN, and a calculation can end in one that is up to 0.1 eV per atom above the lowest, with another gap and another ranking of the magnetic orders.", "r²SCAN puts the filled 5f levels of plutonium too high and the empty ones too low, so the real gap may be much wider than r²SCAN's, as it was by 1.5 to 2 eV in our tests of three dioxides.", "With spin–orbit coupling a gap in r²SCAN is usually too narrow, so it needn't be nearer the real one than the gap without.", "r²SCAN can choose the wrong magnetic order, or give one to a crystal that really has none."], "caution": "The crystal's structure or ground state is in some doubt; see the notes after the results.", "structure": {"cell": {"a": 10.807, "b": 6.184, "c": 6.459, "beta": 123.14}, "sites": [["Tl", "2a", 0, 0, 0], ["Ba", "4i", 0.2467, 0, 0.7319], ["Pu", "2d", 0, 0.5, 0.5], ["O", "4i", 0.299, 0, 0.1868], ["O", "8j", 0.069, 0.2738, 0.3617]], "relaxed_in": "r²SCAN", "starting_structure": "a calculated one from the Alexandria database"}, "values": {"refractive_index_at_long_wavelengths": 2.34, "electronic_permittivity": 5.46, "refractive_index_at_589_nm": 2.63, "refractive_index_at_589_nm_by_polarisation": {"at 21° from a": 2.59, "along b": 2.65, "at 12° from c": 2.65}, "birefringence_at_long_wavelengths": 0.049, "birefringence_at_589_nm": 0.06, "abbe_number": null, "onset_of_direct_absorption_at_1_per_μm_eV": 2.28, "onset_above_band_gap_eV": 0.22, "onset_of_direct_absorption_at_10_per_μm_eV": 2.5, "direct_absorption_at_589_nm_per_μm": 0, "efficiency_of_an_ideal_solar_cell_0.5_μm_thick_by_direct_absorption_percent": 14.9}, "ground_state": {"method": "r²SCAN", "program": "dft", "energy_above_hull_meV_per_atom": 34, "magnetic_order": "antiferromagnetic"}, "notes_on_the_results": {"notes": ["Every transition is moved up by 0.82 eV, which makes the least direct gap 2.25 eV, as in HSE06. The band gap in HSE06 is 2.07 eV, and without phonons nothing is absorbed between the two.", "The transition across r²SCAN's least direct gap is forbidden or nearly so: its Kane energy 2|p|²/m is under 0.01 eV. The first transition at that point whose mean Kane energy is 1 eV or more lies 1.53 eV higher.", "Some polarisation reaches 1 per μm at 2.26 eV, and at 2.41 eV all of them do, a spread of 0.15 eV. The first polarisation lies along b and the last along c, 90° apart.", "Up to 9 eV, the mean ε₂, smoothed by 0.1 eV, has 5 peaks, of which the lowest in energy and the most prominent are 3.0 at 2.6 eV, 8.7 at 3.6 eV, 6.3 at 5.9 eV and 6.2 at 6.9 eV.", "The mean index rises by 0.3401 from 656 to 486 nm, for an Abbe number of 4.8, which doesn't count, since the crystal absorbs at or near those wavelengths.", "Sunlight (AM1.5G) offers 13.1 mA/cm² above the band gap of 2.07 eV, of which a film 500 nm thick on a mirror, with no reflection at its front, absorbs 9.2 by direct transitions. With only the radiative loss of a perfect absorber with that gap, a film's efficiency would be 14.9%.", "The remaining notes are on the crystal's structure and ground state.", "The ground state's moments on plutonium are the spins alone, without the orbital moments that spin–orbit coupling brings. The real moments on plutonium, and their order, may be quite different, or they may vanish."]}, "run_times": {"this_property": ["HSE06 single point with band energies, 2 runs (20 atoms, 24 k-points, bands at 4 k-points, spin-polarised): 6.9 to 12 min each on 16 vCPUs.", "PBEsol+U single point, 2 runs (20 atoms, 9 k-points, spin-polarised): 22 to 25 s each on 4 vCPUs (Intel Xeon).", "PBEsol+U search for the lowest filling of the orbitals (20 atoms, 9 k-points, spin-polarised, light settings): 22 s on 4 vCPUs (Intel Xeon).", "r²SCAN single point with independent-particle optics, 2 runs (20 atoms, 108 k-points, spin-polarised): 45 s (1 k-point for the optics, 72 empty bands) and 12 min (116 empty bands, k·p interpolation between the k-points) on 16 vCPUs.", "Together these used 8.5 vCPU-hours."]}}